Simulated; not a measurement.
{"formula": "V3Fe", "space_group": "Pm-3n", "property": "altermagnetism and spin splitting", "method": {"name": "r²SCAN", "program": "dft", "known_error": "Its classing of a given order agreed with a second analysis for all 137 antiferromagnets in our tests, so it is as sure as the calculated order and structure."}, "notes": ["In the calculated order, spins are opposed in half of the Fe–Fe pairs at 4.02 Å and in all at 4.64 Å. The real crystal's pattern can be another.", "The remaining notes are on the crystal's structure and ground state.", "A real form can lie above another if it is made at high pressure or temperature. DFT can also misrank two forms, as r²SCAN puts rutile above anatase, and hcp Co above bcc.", "r²SCAN puts the magnetic metals Cr, Fe and Co too low in energy beside many of their compounds, so one that has been made can seem unstable, most of all where that element is among its competing phases.", "r²SCAN can give a metal moments that are too large, or that the real one lacks, and can choose the wrong order."], "values": {"is_altermagnet": false, "largest_spin_moment_within_a_sphere_μB": 1.62}, "structure": {"cell": {"a": 4.64}, "sites": [["V", "6c", 0.25, 0, 0.5], ["Fe", "2a", 0, 0, 0]], "relaxed_in": "r²SCAN", "starting_structure": "a calculated one from the Materials Project"}, "ground_state": {"method": "r²SCAN", "program": "dft", "energy_above_hull_meV_per_atom": 13, "magnetic_order": "antiferromagnetic"}, "notes_on_the_results": {"notes": ["It isn't an altermagnet, since a translation takes one spin's atoms to the other's, which makes the two spins' bands the same at every k-point. None of the orders that were searched is one.", "The remaining notes are on the crystal's structure and ground state.", "The crystal lies 13 meV per atom above another structure of this formula, one built by analogy with a form of Mn₃Fe, in space group P4/mmm."]}}